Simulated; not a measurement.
{"formula": "K2IrBr6", "space_group": "Fm-3m", "property": "optical response and colour of a metal", "method": {"name": "r²SCAN+rVV10", "program": "dft", "known_error": "In our tests on 21 metals, its reflectance near 633 nm missed the measured one by 4 percentage points in the median, but by 19 to 28 in copper, TiN and AuAl₂, and in an earlier test by 38 in VN."}, "notes": ["The spectrum is that of independent particles, without local fields or spin–orbit coupling. The free electrons' damping isn't calculated, but taken as 0.1 eV. The transitions between bands are smeared by 0.1 eV, and their lifetimes, which would smooth peaks and dips, are left out.", "A reflectance is a flat surface's at normal incidence, and the colour is that of its mirror reflection in daylight. They and ε are means over polarisations. The film is free-standing and has that mean ε, and the sunlight is AM1.5G. The sphere is far smaller than the wavelength, and a value for a range is a mean over photon energy.", "These are the figures of the magnetic order that is given, and can change much with that order. The plasma energy and colour can be far off if the moments are false.", "The lowest plasmon is taken as the first energy at which ε₁ rises through zero with an ε₂ under 2, or under 5 if that zero is sharp. The strongest peak of energy loss can lie far higher.", "The remaining notes are on the crystal's structure and ground state.", "Without a U, r²SCAN+rVV10 can turn an insulating oxide or halide with moments into a metal.", "The magnetic orders were compared without spin–orbit coupling, which is strong on Ir, and can change which is lowest.", "r²SCAN+rVV10 can give a metal moments that are too large, or that the real one lacks, and can choose the wrong order."], "caution": "The crystal's structure or ground state is in some doubt; see the notes after the results.", "values": {"unscreened_plasma_energy_of_free_electrons_eV": 1.54, "lowest_plasmon_eV": 0.74, "interband_onset_eV": 2.85, "width_of_clear_window_above_plasmon_eV": 2.11, "reflectance_percent": {"450 nm": 17, "550 nm": 14, "633 nm": 12, "650 nm": 12}, "permittivity_at_633_nm": {"ε1": 4.2, "ε2": 0.22}, "interband_ε2": {"0.5 eV": 0.05, "0.75 eV": 0.05, "1 eV": 0.2, "1.25 eV": 0.22, "1.5 eV": 0.3, "2 eV": 0.19, "3 eV": 1.6, "5 eV": 2.6}, "colour_CIELAB": {"L*": 44, "a*": 0, "b*": -8, "C*": 8}, "sunlight_absorbed_by_an_opaque_piece_percent": 86, "daylight_through_a_10_nm_film_percent": 93, "absorption_of_a_small_sphere_in_water_um2_per_um3": {"400 to 700 nm": 2.0, "700 to 1350 nm": 1.1}, "mean_interband_ε2_from_800_to_2500_nm": 0.17}, "structure": {"cell": {"a": 10.167}, "sites": [["K", "8c", 0.25, 0.25, 0.25], ["Ir", "4a", 0, 0, 0], ["Br", "24e", 0.2432, 0, 0]], "relaxed_in": "r²SCAN+rVV10", "starting_structure": "a calculated one from the Materials Cloud three-dimensional crystals database, as copied in the data set Massive Atomic Diversity"}, "ground_state": {"method": "r²SCAN+rVV10", "program": "dft", "energy_above_hull_meV_per_atom": 8, "magnetic_order": "ferromagnetic"}, "notes_on_the_results": {"notes": ["With the transitions between bands, the lowest plasmon lies at 0.74 eV, where the mean ε₁ rises through zero and ε₂, with the free electrons' part, is 0.64.", "Up to 8 eV, the mean ε₂ of the transitions between bands has local peaks of 4.5 at 3.6 eV and 3.3 at 5.5 eV. It first reaches 1 at 2.85 eV. It stays under 1 from the plasmon up to 2.85 eV, which is a clear window of 2.11 eV.", "Between 0.5 and 5 eV, a small sphere of it in water absorbs with its most prominent peak at 0.56 eV, where its cross-section for each volume is 44 μm² per μm³ and ε is −3.4 + 1.4i. The sphere's plasmon needs ε₁ near −3.5 and a small ε₂.", "The remaining notes are on the crystal's structure and ground state.", "The crystal lies 8 meV per atom above another structure of this formula, one built by analogy with a form of K₂SnBr₆, in space group P4/mnc.", "The Ir ions lie on a symmetry axis and, by a rough count from the net moment, may have their d level partly filled. Uniform strains that split it led to no clearly lower state, but no run started from a Jahn–Teller distortion that alternates from ion to ion. So r²SCAN+rVV10 could have missed a gap that needs such a distortion, or an order of the orbitals or charges.", "Spin–orbit coupling takes the ground state's largest spin moment from 0.51 to 0.19 μB."]}, "run_times": {"this_property": ["r²SCAN+rVV10 single point with independent-particle optics (9 atoms, 8×8×8 k-mesh, 77 empty bands, spin-polarised): 4.0 min on 16 vCPUs (AMD EPYC)."]}}